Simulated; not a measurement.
{"formula": "Al", "space_group": "Fm-3m", "property": "sound speeds, the Debye temperature, and rough estimates of the thermal conductivity", "method": {"name": "Christoffel's equation for sound, starting from the crystal as relaxed in BEEF-vdW", "program": "VASP 6.6.1", "run_in": "BEEF-vdW", "by_quantity": ["Debye temperature, longitudinal speed of sound, transverse speed of sound: BEEF-vdW, from the elastic constants"], "in_general": "The elastic constants, from strained cells in the ground state's own method, give the speeds and the Debye temperature. Cahill's model gives the conductivity of a glass, and Slack's formula a rough one for the crystal, with no scattering calculated and the anharmonicity guessed from Poisson's ratio. In our test on 51 measured crystals, with r²SCAN's elastic constants, Slack's was typically off by a factor of 2.6, either way. The ground state's own program gives the stresses. Our own scripts fit the elastic constants to them, and apply the published formulas."}, "values": {"longitudinal_sound_speed_of_a_polycrystal_in_km/s": 6.83, "shear_sound_speed_of_a_polycrystal_in_km/s": 3.51, "Debye_mean_of_the_sound_speeds_in_km/s": 3.92, "highest_sound_speed_in_any_direction_in_km/s": 6.95, "lowest_sound_speed_in_any_direction_in_km/s": 3.27, "acoustic_impedance_of_a_polycrystal_in_MRayl": 18.8, "Debye_temperature_from_the_elastic_constants_in_K": 461, "least_lattice_thermal_conductivity_at_300_K_by_Cahill's_model_in_W/(m_K)": 1.01, "lattice_thermal_conductivity_at_300_K_by_Slack's_formula_in_W/(m_K)": null}, "structure": {"cell": {"a": 4.022}, "sites": [["Al", "4a", 0, 0, 0]], "relaxed_in": "BEEF-vdW", "starting_structure": "a measured one from the Crystallography Open Database"}, "notes_on_the_results": {"notes": ["Sound, from the elastic constants by VASP's BEEF-vdW: in a polycrystal 6.83 km/s lengthwise and 3.51 in shear, from a bulk modulus of 83.4 GPa, a shear modulus of 33.8 GPa and a density of 2.75 g/cm³. Its acoustic impedance is 18.8 MRayl.", "The three waves' speeds in km/s are 6.67, 3.67 and 3.67 along a. Over all directions they range from 3.27 to 6.95.", "Debye temperature: 461 K, from a mean speed of 3.92 km/s, which is over the single crystal's directions and weights the slowest waves most.", "Cahill's model gives 1.01 W/(m K) at 300 K for the conductivity that its lattice would have as a glass, which is roughly the least that it could have.", "In BEEF-vdW it is a metal, whose electrons carry and scatter heat, so Slack's estimate is left out."]}, "run_times": {"this_calculation": ["The learned potential PET-OMat, finite-difference Hessian to precondition DFT's relaxation, 2 runs (1 atom): 1 s each on 4 vCPUs (AMD EPYC).", "VASP, BEEF-vdW relaxation in a fixed cell for the elastic constants, 2 runs (1 atom, 29×29×29 k-mesh, 1 step): 73 to 80 s each on 16 vCPUs (AMD EPYC).", "Together these used 41 vCPU-minutes."]}}